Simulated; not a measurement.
{"material": "In(101) on SrVO₃(110) (cubic perovskite structure)", "family": "metal films on metallic oxides", "design": {"metal": "In(101)", "substrate": "SrVO3(110)"}, "interface": "In(101) on SrVO₃(110) (cubic perovskite structure)", "metal_structure": "body-centred tetragonal", "model": "A clean film on a clean face, at 0 K. It is strained to a common cell with at least six of its atoms to a layer, and never to a smaller one or a multiple of that, even where the two lattices match, so it usually meets the face at many different sites. The work of adhesion is the work to part them, or twice the metal's surface energy if that is less. The contact angle follows from it by the Young–Dupré equation.", "method": "r²SCAN+rVV10 with PAW at 450 eV, in the DFT code. The learned potential PET-MAD searched for the face's reconstruction and the film's placing, and DFT relaxed the lowest that it found, with the ceramic's lower half held and the film's outer layers rigid. There is no dipole correction. Each material's crystal and surface energy, and an insulator's band edges, were calculated once beforehand, and aren't among this design's timed runs.", "check_against_measurements": {"summary": "No measurement of wetting was found for these crystals, so the values are unchecked. On insulating oxides and halides, the same method's changes were 0.73 J/m² off, against 0.84 for predicting none.", "properties": {}}, "warnings": ["This face is polar, so half of its outermost plane was moved to the slab's other side. A real one may be compensated otherwise."], "caution": "Some of these results are doubtful; see the notes after them.", "work_of_adhesion_J_per_m2": 0.62, "work_to_part_J_per_m2": 0.62, "work_to_part_before_sides_relax_J_per_m2": 0.8, "work_to_part_by_PET_MAD_J_per_m2": 0.37, "given_back_as_sides_relax_J_per_m2": {"film": 0.03, "ceramic": 0.14}, "contact_angle_degrees": 79, "metal_surface_energy_J_per_m2": 0.52, "ceramic_surface_energy_mean_of_both_faces_J_per_m2": 1.66, "first_layer_above_highest_ceramic_atom_angstrom": 2.32, "first_layer_to_nearest_ceramic_atom": {"In–O": {"least_angstrom": 2.19, "mean_angstrom": 3.01, "film_atoms": 10, "film_atoms_near_the_least": 5, "near_means_within_angstrom": 0.35}, "In–V": {"least_angstrom": 3.62, "mean_angstrom": 4.0, "film_atoms": 10, "film_atoms_near_the_least": 5, "near_means_within_angstrom": 0.35}, "In–Sr": {"least_angstrom": 3.86, "mean_angstrom": 3.96, "film_atoms": 10, "film_atoms_near_the_least": 10, "near_means_within_angstrom": 0.35}}, "in_the_top_angstrom_of_a_cell_of_the_bare_face": "1 O", "area_angstrom2": 103.1, "film_principal_strains": [0.0677, 0.0162], "angle_as_laid_between_film_shortest_in_plane_bond_and_face_shortest_repeat_degrees": 54.7, "k_mesh": [4, 2, 1], "crystals": ["SrVO₃ is indexed in Pm-3m, with a = 3.818 Å, as DFT relaxed it. It started from the Crystallography Open Database's entry 1512117, which PET-MAD relaxed first."], "structure_relaxed_by_PET_MAD": {"cell_angstrom": [[-5.399, 3.818, 0.0], [-10.798, -11.453, 0.0], [0.0, 0.0, 31.649]], "elements": ["O", "O", "O", "O", "O", "V", "V", "V", "V", "V", "O", "O", "O", "O", "O", "Sr", "Sr", "Sr", "Sr", "Sr", "O", "O", "O", "O", "O", "O", "O", "O", "O", "O", "V", "V", "V", "V", "V", "O", "O", "O", "O", "O", "Sr", "Sr", "Sr", "Sr", "Sr", "O", "O", "O", "O", "O", "O", "O", "O", "O", "O", "V", "V", "V", "V", "V", "O", "O", "O", "O", "O", "Sr", "Sr", "Sr", "Sr", "Sr", "O", "O", "O", "O", "O", "O", "O", "O", "O", "O", "V", "V", "V", "V", "V", "O", "O", "O", "O", "O", "Sr", "Sr", "Sr", "Sr", "Sr", "O", "O", "O", "O", "O", "In", "In", "In", "In", "In", "In", "In", "In", "In", "In", "In", "In", "In", "In", "In", "In", "In", "In", "In", "In", "In", "In", "In", "In", "In", "In", "In", "In", "In", "In", "In", "In", "In", "In", "In", "In", "In", "In", "In", "In"], "positions_angstrom": [[-12.087, -5.726, 5.5], [-6.688, -1.908, 5.5], [-6.688, -5.726, 5.5], [-12.087, -9.543, 5.5], [-6.688, 1.91, 5.5], [-13.324, -5.718, 6.653], [-7.924, -1.9, 6.653], [-7.924, -5.718, 6.653], [-13.324, -9.536, 6.653], [-2.525, -1.9, 6.653], [-13.622, -7.637, 6.605], [-8.222, -3.819, 6.605], [-8.222, -7.637, 6.605], [-2.823, -0.001, 6.605], [-8.222, -0.001, 6.605], [-10.813, -7.632, 6.672], [-5.414, -3.814, 6.672], [-10.813, -3.814, 6.672], [-0.014, 0.004, 6.672], [-5.414, 0.004, 6.672], [-12.269, -5.727, 8.088], [-6.87, -1.909, 8.088], [-6.87, -5.727, 8.088], [-12.269, -9.545, 8.088], [-6.87, 1.909, 8.088], [-9.58, -9.544, 7.831], [-9.58, -1.909, 7.831], [-9.58, -5.727, 7.831], [-4.181, 1.909, 7.831], [-4.181, -1.909, 7.831], [-10.817, -5.728, 9.356], [-5.418, -1.91, 9.356], [-5.418, -5.728, 9.356], [-10.817, -9.545, 9.356], [-5.418, 1.908, 9.356], [-10.809, -7.635, 9.327], [-5.41, -3.817, 9.327], [-10.809, -3.817, 9.327], [-0.011, 0.0, 9.327], [-5.41, 0.0, 9.327], [-13.564, -7.636, 9.336], [-8.165, -3.818, 9.336], [-8.165, -7.636, 9.336], [-2.765, 0.0, 9.336], [-8.165, 0.0, 9.336], [-9.449, -9.545, 10.686], [-9.449, -1.909, 10.686], [-9.449, -5.727, 10.686], [-4.049, 1.909, 10.686], [-4.049, -1.909, 10.686], [-12.148, -5.727, 10.686], [-6.749, -1.909, 10.686], [-6.749, -5.727, 10.686], [-12.148, -9.545, 10.686], [-6.749, 1.909, 10.686], [-13.521, -5.727, 12.035], [-8.121, -1.909, 12.032], [-8.119, -5.727, 12.033], [-2.719, 1.909, 12.035], [-2.723, -1.909, 12.032], [-13.502, -7.636, 12.064], [-8.103, -3.818, 12.065], [-8.102, -7.636, 12.066], [-2.704, -0.0, 12.067], [-8.102, 0.0, 12.066], [-10.856, -7.641, 12.016], [-5.456, -3.816, 12.014], [-10.856, -3.819, 12.012], [-0.056, 0.001, 12.016], [-5.455, 0.002, 12.013], [-12.24, -5.733, 13.559], [-6.846, -1.91, 13.558], [-6.845, -5.727, 13.558], [-12.236, -9.546, 13.554], [-6.844, 1.911, 13.562], [-9.535, -9.545, 13.321], [-9.538, -1.91, 13.32], [-9.535, -5.727, 13.321], [-4.136, 1.911, 13.322], [-4.14, -1.911, 13.318], [-10.682, -5.725, 14.678], [-5.288, -1.902, 14.679], [-10.687, -1.903, 14.678], [-10.675, -9.547, 14.694], [-5.286, 1.912, 14.684], [-10.868, -7.636, 14.781], [-5.481, -3.819, 14.773], [-10.878, -3.82, 14.773], [-0.075, 0.005, 14.781], [-5.478, -0.003, 14.769], [-13.52, -7.647, 14.76], [-8.131, -3.813, 14.771], [-8.127, -7.636, 14.774], [-2.729, 0.005, 14.765], [-8.132, 0.004, 14.764], [-9.35, -9.552, 15.937], [-9.39, -1.907, 15.942], [-9.382, -5.726, 15.946], [-3.991, 1.903, 15.947], [-3.981, -1.908, 15.939], [-6.665, -3.708, 18.405], [-9.373, -1.822, 18.134], [-12.042, -3.765, 18.413], [-14.77, -1.899, 18.14], [-14.615, -5.97, 18.129], [-14.893, -9.552, 18.145], [-11.978, -8.008, 18.341], [-17.513, -7.668, 18.367], [-17.506, -11.472, 18.394], [-14.794, -13.288, 18.127], [-12.9, -1.456, 20.912], [-10.132, -3.278, 20.902], [-10.764, -6.649, 20.87], [-13.489, -4.802, 20.933], [-13.911, -8.225, 20.924], [-14.393, -11.629, 20.89], [-16.565, -6.288, 20.921], [-17.106, -9.757, 20.925], [-17.819, -13.217, 20.947], [-20.445, -11.215, 20.854], [-11.619, 0.247, 23.45], [-8.919, -1.662, 23.45], [-9.459, -5.098, 23.45], [-12.159, -3.189, 23.45], [-12.699, -6.626, 23.45], [-13.239, -10.062, 23.45], [-15.398, -4.717, 23.45], [-15.938, -8.153, 23.45], [-16.478, -11.589, 23.45], [-19.178, -9.68, 23.45], [-8.322, -3.605, 26.149], [-11.021, -1.696, 26.149], [-11.561, -5.132, 26.149], [-14.261, -3.223, 26.149], [-14.801, -6.659, 26.149], [-15.341, -10.095, 26.149], [-12.101, -8.568, 26.149], [-18.04, -8.186, 26.149], [-18.58, -11.622, 26.149], [-15.881, -13.531, 26.149]]}, "structure_relaxed_by_DFT": {"cell_angstrom": [[-5.399, 3.818, 0.0], [-10.798, -11.453, 0.0], [0.0, 0.0, 31.649]], "elements": ["O", "O", "O", "O", "O", "V", "V", "V", "V", "V", "O", "O", "O", "O", "O", "Sr", "Sr", "Sr", "Sr", "Sr", "O", "O", "O", "O", "O", "O", "O", "O", "O", "O", "V", "V", "V", "V", "V", "O", "O", "O", "O", "O", "Sr", "Sr", "Sr", "Sr", "Sr", "O", "O", "O", "O", "O", "O", "O", "O", "O", "O", "V", "V", "V", "V", "V", "O", "O", "O", "O", "O", "Sr", "Sr", "Sr", "Sr", "Sr", "O", "O", "O", "O", "O", "O", "O", "O", "O", "O", "V", "V", "V", "V", "V", "O", "O", "O", "O", "O", "Sr", "Sr", "Sr", "Sr", "Sr", "O", "O", "O", "O", "O", "In", "In", "In", "In", "In", "In", "In", "In", "In", "In", "In", "In", "In", "In", "In", "In", "In", "In", "In", "In", "In", "In", "In", "In", "In", "In", "In", "In", "In", "In", "In", "In", "In", "In", "In", "In", "In", "In", "In", "In"], "positions_angstrom": [[-12.087, -5.726, 5.5], [-6.688, -1.908, 5.5], [-6.688, -5.726, 5.5], [-12.087, -9.543, 5.5], [-6.688, 1.91, 5.5], [-13.324, -5.718, 6.653], [-7.924, -1.9, 6.653], [-7.924, -5.718, 6.653], [-13.324, -9.536, 6.653], [-2.525, -1.9, 6.653], [-13.622, -7.637, 6.605], [-8.222, -3.819, 6.605], [-8.222, -7.637, 6.605], [-2.823, -0.001, 6.605], [-8.222, -0.001, 6.605], [-10.813, -7.632, 6.672], [-5.414, -3.814, 6.672], [-10.813, -3.814, 6.672], [-0.014, 0.004, 6.672], [-5.414, 0.004, 6.672], [-12.269, -5.727, 8.088], [-6.87, -1.909, 8.088], [-6.87, -5.727, 8.088], [-12.269, -9.545, 8.088], [-6.87, 1.909, 8.088], [-9.58, -9.544, 7.831], [-9.58, -1.909, 7.831], [-9.58, -5.727, 7.831], [-4.181, 1.909, 7.831], [-4.181, -1.909, 7.831], [-10.817, -5.728, 9.356], [-5.418, -1.91, 9.356], [-5.418, -5.728, 9.356], [-10.817, -9.545, 9.356], [-5.418, 1.908, 9.356], [-10.809, -7.635, 9.327], [-5.41, -3.817, 9.327], [-10.809, -3.817, 9.327], [-0.011, 0.0, 9.327], [-5.41, 0.0, 9.327], [-13.564, -7.636, 9.336], [-8.165, -3.818, 9.336], [-8.165, -7.636, 9.336], [-2.765, 0.0, 9.336], [-8.165, 0.0, 9.336], [-9.449, -9.545, 10.686], [-9.449, -1.909, 10.686], [-9.449, -5.727, 10.686], [-4.049, 1.909, 10.686], [-4.049, -1.909, 10.686], [-12.148, -5.727, 10.686], [-6.749, -1.909, 10.686], [-6.749, -5.727, 10.686], [-12.148, -9.545, 10.686], [-6.749, 1.909, 10.686], [-13.513, -5.728, 12.029], [-8.114, -1.909, 12.025], [-8.113, -5.728, 12.026], [-2.711, 1.909, 12.027], [-2.715, -1.907, 12.025], [-13.502, -7.636, 12.053], [-8.104, -3.818, 12.053], [-8.103, -7.637, 12.056], [-2.705, 0.001, 12.053], [-8.104, 0.001, 12.054], [-10.846, -7.64, 12.019], [-5.449, -3.818, 12.014], [-10.848, -3.82, 12.016], [-0.048, 0.002, 12.019], [-5.448, 0.002, 12.014], [-12.238, -5.732, 13.544], [-6.846, -1.908, 13.54], [-6.844, -5.727, 13.542], [-12.234, -9.545, 13.542], [-6.842, 1.914, 13.542], [-9.54, -9.547, 13.31], [-9.545, -1.91, 13.305], [-9.541, -5.727, 13.309], [-4.14, 1.912, 13.311], [-4.146, -1.909, 13.304], [-10.676, -5.729, 14.676], [-5.286, -1.908, 14.671], [-10.682, -1.908, 14.674], [-10.668, -9.55, 14.691], [-5.281, 1.908, 14.677], [-10.863, -7.637, 14.771], [-5.478, -3.817, 14.76], [-10.873, -3.82, 14.764], [-0.076, 0.002, 14.775], [-5.479, 0.002, 14.758], [-13.516, -7.649, 14.742], [-8.131, -3.814, 14.744], [-8.126, -7.636, 14.757], [-2.727, 0.004, 14.747], [-8.132, 0.005, 14.738], [-9.33, -9.555, 15.915], [-9.369, -1.906, 15.915], [-9.365, -5.725, 15.926], [-3.972, 1.903, 15.924], [-3.966, -1.906, 15.911], [-6.695, -3.673, 18.377], [-9.403, -1.738, 18.113], [-12.08, -3.716, 18.412], [-14.792, -1.768, 18.13], [-14.659, -6.005, 18.118], [-14.979, -9.517, 18.124], [-12.015, -8.107, 18.343], [-17.599, -7.747, 18.372], [-17.543, -11.464, 18.346], [-14.848, -13.27, 18.101], [-12.884, -1.465, 20.871], [-10.121, -3.276, 20.85], [-10.826, -6.626, 20.799], [-13.549, -4.774, 20.871], [-13.985, -8.159, 20.868], [-14.495, -11.542, 20.828], [-16.676, -6.286, 20.894], [-17.254, -9.759, 20.897], [-17.858, -13.213, 20.885], [-20.481, -11.164, 20.811], [-11.592, 0.228, 23.399], [-8.892, -1.68, 23.399], [-9.432, -5.116, 23.399], [-12.132, -3.208, 23.399], [-12.672, -6.644, 23.399], [-13.212, -10.08, 23.399], [-15.371, -4.735, 23.399], [-15.911, -8.171, 23.399], [-16.451, -11.607, 23.399], [-19.151, -9.698, 23.399], [-8.295, -3.623, 26.098], [-10.994, -1.714, 26.098], [-11.534, -5.15, 26.098], [-14.234, -3.241, 26.098], [-14.774, -6.677, 26.098], [-15.314, -10.113, 26.098], [-12.074, -8.586, 26.098], [-18.013, -8.204, 26.098], [-18.553, -11.64, 26.098], [-15.854, -13.549, 26.098]]}, "notes_on_the_results": {"known_limit": "The work to part is the strained film's, while the metal's surface energy is the unstrained one. The contact angle, the cap on the work of adhesion and any interface energy therefore mix the two, and may be biased where the strain changes the film's area by over 5%, as it does in this cell. The size of that bias wasn't calculated. There is no Hubbard U, and no spin unless the metal is a magnet, so the oxide's metal ions at the cut face may be poorly described. ", "warnings": ["The first layer's atoms have moved sideways against one another by 0.9 Å in rms, so that layer has turned or rearranged under the rest of the film, and the results are for that structure. In PET-MAD this placing takes 0.37 J/m² to part, against a median of 0.37 for all 16."]}, "run_times": ["search of a film's placings with PET-MAD (140 atoms): 134 s on 16 vCPUs (AMD EPYC).", "r²SCAN+rVV10 relaxation of a slab, 5 runs (40 to 140 atoms): 59 to 482 s each on 16 vCPUs (AMD EPYC)."]}